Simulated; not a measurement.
{"formula": "Co3Pd2Ga8", "space_group": "Cmmm", "property": "electric field gradients and quadrupole couplings", "method": {"name": "r²SCAN", "program": "our DFT code", "known_error": "In our tests on 74 crystals, none a known magnet or with a U, 83 quadrupole couplings lay typically 10% from the measured ones, but small ones can be far off, and in four salts with nearly degenerate d orbitals Fe's Mössbauer splittings were mostly 1.6 to 3 times too large."}, "notes": ["The gradients are for atoms at rest. Vzz is the tensor's principal value of largest size. A coupling is the size of eQVzz/h, for the isotope's tabulated quadrupole moment Q (Stone, IAEA, INDC(NDS)-0833, 2021). A site's number counts its element's sites in the structure's order.", "The gradient at Pd is what is left of large parts that cancel. In our repeats of gradients over 0.3 × 10²¹ V/m² that passed our other checks, our DFT code's and VASP's sizes differed by over a quarter at 3 of 36 sites of Pd and 12 of 55 of Pt.", "The remaining notes are on the crystal's structure and ground state.", "r²SCAN puts the magnetic metals Cr, Fe and Co too low in energy beside many of their compounds, so one that has been made can seem unstable, most of all where that element is among its competing phases."], "caution": "Some of these results are doubtful; see the notes after them.", "values": {"sites": {"Co1": {"Vzz_1e21_V_per_m2": 1.3, "asymmetry": 0.45, "isotope": "59Co", "quadrupole_coupling_size_MHz": 13.2, "highest_NQR_line_MHz": 2.77}, "Co2": {"Vzz_1e21_V_per_m2": null}, "Pd": {"Vzz_1e21_V_per_m2": -2.83, "asymmetry": 0.09, "isotope": "105Pd", "quadrupole_coupling_size_MHz": 45.1, "highest_NQR_line_MHz": 13.5}, "Ga1": {"Vzz_1e21_V_per_m2": -3.2, "asymmetry": 0.18, "Vzz_axis": "along c", "isotope": "69Ga", "quadrupole_coupling_size_MHz": 13.2, "highest_NQR_line_MHz": 6.65}, "Ga2": {"Vzz_1e21_V_per_m2": -5.88, "asymmetry": 0.72, "Vzz_axis": "along a", "isotope": "69Ga", "quadrupole_coupling_size_MHz": 24.3, "highest_NQR_line_MHz": 13.2}, "Ga3": {"Vzz_1e21_V_per_m2": 6.3, "asymmetry": 0.17, "Vzz_axis": "towards a neighbouring Pd", "isotope": "69Ga", "quadrupole_coupling_size_MHz": 26.0, "highest_NQR_line_MHz": 13.1}}}, "structure": {"cell": {"a": 8.035, "b": 11.83, "c": 4.043}, "sites": [["Co", "2a", 0, 0, 0], ["Co", "4h", 0.2406, 0, 0.5], ["Pd", "4i", 0, 0.2458, 0], ["Ga", "4j", 0, 0.1209, 0.5], ["Ga", "4j", 0, 0.3884, 0.5], ["Ga", "8p", 0.2378, 0.3857, 0]], "relaxed_in": "r²SCAN", "starting_structure": "a calculated one from the Alexandria database"}, "ground_state": {"method": "r²SCAN", "program": "our DFT code", "energy_above_hull_meV_per_atom": 53, "magnetic_order": "ferrimagnetic", "kind_of_order_is_decided_in_this_method": false}, "notes_on_the_results": {"notes": ["The run for the nuclei lost most of the crystal's weak moments, so its values aren't those of the magnetic state.", "In 10²¹ V/m², Vzz comes out as +0.12 (asymmetry 0.70) at Co2. That isn't given as a value, since it changes much with the k-points.", "By Löwdin's projections, Ga1's p orbital along the axis of Vzz holds 0.80 electrons, and the two across it 0.70 each on average; Ga2's p orbital along the axis of Vzz holds 0.78 electrons, and the two across it 0.67 each on average; Ga3's p orbital along the axis of Vzz holds 0.63 electrons, and the two across it 0.76 each on average. These counts move charge from anions to cations, so they compare only between sites with like neighbours, and to about 0.03 electron. In our tests an imbalance of under 0.2 electron followed the gradient poorly.", "At Co1 and Pd, a coarser mesh of k-points may change the gradient by up to a quarter, or by 0.04 × 10²¹ V/m² where it is small.", "The remaining notes are on the crystal's structure and ground state.", "DFT often gives a metal weak moments that the real one lacks, so this one's may not be real."]}, "run_times": {"this_property": ["Our DFT code, r²SCAN single point with electric field gradients, 2 runs (13 atoms, spin-polarised): 94 s (432 k-points) and 2.9 min (960 k-points) on 16 vCPUs (AMD EPYC).", "Our DFT code, r²SCAN single point (13 atoms, 432 k-points, spin-polarised): 1.7 min on 16 vCPUs (AMD EPYC).", "Together these used 99 vCPU-minutes."]}}